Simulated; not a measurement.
{"film": "porous organosilicate glass (SiCOH) with two methyl groups to three Si", "guest": "Ni", "charge": "0", "method": "Plane-wave PAW DFT in our DFT code, at Γ, in fixed periodic cells with one added atom of the guest. Many starts were proposed by a learned potential, and r²SCAN found every structure here, with a cutoff of 330 eV, coarse grids and a held total spin. Energies are single points at those structures, with a free spin and the program's search for lower electronic states, in r²SCAN, r²SCAN+rVV10 and PBEsol at 570 eV, and in HSE06 and DD-PBE0 at 510 eV. (The cutoffs are smooth, and the program's warnings quote their upper ends, 10% higher.) Another method may prefer another site, spin or path than r²SCAN's. DD-PBE0 is PBE0 with 1/ε∞ of exact exchange, here 0.54. A full shell with a wide gap was tested for a magnetic state only in r²SCAN. There is no spin–orbit coupling, and no thermal or zero-point term. A cell's highest filled and lowest empty Kohn–Sham levels are given where they lie at the guest, shifted for its images, which can put them outside the gap.", "cells": "The film is modelled by 5 periodic cells, with no surface, which were chosen from 12 for a low energy and a wide gap. Each was built from chosen groups, with no dangling bond, by Wooten, Winer and Weaire's bond switching on our own rough springs, at a chosen 1.12 g/cm³ and around a pore about 1 nm wide, so its chemistry is assumed, and a deposited film has more defects. The learned potential PET-MAD-S 1.6 then relaxed each, with or without a brief anneal, and kept whichever of 50 or more local disturbances lowered it, and r²SCAN+rVV10 relaxed it to zero stress. This record uses 3 of them.", "check_against_measurements": "This film and charge haven't been checked. In the method's main check, which it missed, singly charged ions' barriers in SiO₂ and As₂Se₃ were about a quarter too low. Six looser comparisons were from 56% too low to 31% too high, and four disputed or doubtful measurements were missed by factors of 2 to 9.", "known_errors": "Cells' barriers scatter by a median 21% of their mean. A missed chain leaves a barrier too high, and a missed site too low. Searched twice as hard from another seed, 11 barriers under 2.8 eV moved by a mean of 7% (37% at worst). Higher ones are usually too high: 11 moved by a mean of 12% (39% at worst), mostly downwards. The RPA, at r²SCAN's structures, differed from 113 full shells' barriers by a mean of 4%, and VASP's r²SCAN from 14 barriers by 1%. In cells four times as large, 9 barriers at charge +1 moved by a mean of 1.4%, and 3 other saddles weren't found again. Real films have rarer and deeper traps, and other defects, than a few small cells do.", "film_alone": {"atoms_in_a_cell": {"Si": 27, "C": 18, "O": 45, "H": 54}, "density_g_per_cm3": 1.29, "r²SCAN_permittivity_at_Γ_as_a_median_of_three_cells": {"static": 2.59, "optical": 1.85}, "gap_at_Γ_eV": {"r²SCAN": 6.39, "r²SCAN+rVV10": 6.26, "PBEsol": 5.65, "HSE06": 7.02, "DD-PBE0": 10.24}}, "definitions": "A cell's barrier is the highest top on the lowest chain of hops found that takes the guest from its lowest site to a site at least 10 Å away, and counts from the lowest site. The search, in r²SCAN, pulled the guest from the low sites in many directions, ran elastic bands between some of them, converged the saddles that mattered, and relaxed to both sides of each. The other methods were run only at the first site and r²SCAN's one or two highest tops, so they can miss their own highest. It's that atom's own barrier, with no field and no other defect. The charge is the whole cell's, and the barrier has no correction for its images. The film's strain energy is that of its atoms as they stand, with the guest taken away, over the untouched film. Its lasting change compares the last site with the first, each emptied and relaxed. Two of the film's atoms count as bonded up to 0.33 Å over their covalent radii's sum, unless both are Si, Ge, B or P and they share two or more N, O or C neighbours. A bond is listed as broken or made only if their distance also changes by over 0.5 Å, and a metal's contacts with metals, Si or Ge aren't listed.", "this_charge's_mean_energy_over_the_stablest_at_mid-gap_eV": {"r²SCAN": 0.22, "HSE06": 1.1}, "mean_barrier_eV": {"r²SCAN": 1.53, "r²SCAN+rVV10": 1.5, "PBEsol": 1.4, "HSE06": 1.57, "DD-PBE0": 1.73}, "methods_spread_percent_of_r²SCAN's": 22, "methods_agree_on_the_cells'_order": false, "rates": {"about": "log₁₀ of the rate a second of such a move, from each method's mean barrier, with an assumed prefactor of 10¹³ a second, no field, and the film and the charge unchanged. An error of 0.2 eV is 1.5 powers of ten at 400 °C.", "100 °C": {"r²SCAN": -7.7, "r²SCAN+rVV10": -7.3, "PBEsol": -5.9, "HSE06": -8.2, "DD-PBE0": -10.4, "r²SCAN's_slowest_and_fastest_cells": [-11.1, -1.3]}, "400 °C": {"r²SCAN": 1.5, "r²SCAN+rVV10": 1.8, "PBEsol": 2.5, "HSE06": 1.2, "DD-PBE0": 0.0, "r²SCAN's_slowest_and_fastest_cells": [-0.4, 5.1]}}, "by_cell": {"cell 1": {"search": "217 pulls and 5 bands met 157 sites and 10 converged saddles, in 9,085 force calls, of which the last 3,836 gained little or nothing.", "barrier_eV": {"r²SCAN": 1.74, "r²SCAN+rVV10": 1.66, "PBEsol": 1.43, "HSE06": 1.8, "DD-PBE0": 2.13}, "r²SCAN": {"lowest_site": {"film's_bonds_changed": {"broken": {"Si–C": 1}}, "neighbours_Å": "C 1.86, O 2.01, Si 2.12", "guest's_Bader_charge_e": -0.1, "cell's_moment_μB": 0, "highest_filled_level": {"over_the_film's_valence_edge_eV": 3.36, "share_on_the_guest": 0.89}, "lowest_empty_level": {"over_the_film's_valence_edge_eV": 5.75, "share_on_the_guest": 0.41}, "film's_strain_energy_eV": 3.62, "atoms_within_3.6_Å_of_the_guest_xyz": "C 1.24 -1.19 0.72; O -0.80 1.42 -1.17; Si -1.33 -1.05 1.28; H 2.14 -0.68 0.34; H 0.68 1.22 1.91; H 1.18 -2.19 0.27; H 1.35 -1.30 1.80; H 2.15 0.43 -1.61; Si 0.06 1.33 -2.61; Si -1.56 2.69 -0.42; O -1.54 -2.60 0.85; O -2.85 -0.40 1.28; C 1.85 1.29 -2.22; O -0.88 -1.09 2.86; C 1.21 2.13 2.21; H -0.10 -2.76 -2.00; O -0.46 0.03 -3.38; O -2.66 2.13 0.59; H 2.15 2.16 1.65; H 1.52 -2.12 -2.30; H 2.16 2.20 -1.70; O -0.42 3.53 0.35"}, "highest_top": {"distance_from_the_lowest_site_Å": 2.2, "film's_bonds_changed_since_then": {"made": {"Si–C": 1}}, "neighbours_Å": "H 1.59, H 1.61", "guest's_Bader_charge_e": 0.22, "cell's_moment_μB": 0, "highest_filled_level": {"over_the_film's_valence_edge_eV": 3.78, "share_on_the_guest": 0.89}, "film's_strain_energy_eV": 1.83, "atoms_within_3.6_Å_of_the_guest_xyz": "H 1.16 0.63 0.88; H 0.49 -1.21 -0.94; C 0.73 1.72 0.53; C -0.16 -2.03 -0.41; H 0.36 -2.35 0.52; Si -0.94 2.35 -0.09; H 1.49 2.10 -0.20; H 0.29 0.22 -2.66; O -1.75 1.60 -1.29; H 0.75 2.29 1.48; Si -1.91 -2.25 -0.15; H 0.04 -2.84 -1.15; O -2.93 -0.96 -0.16; H -0.04 -1.51 -2.98; O -1.93 2.57 1.19; C -0.01 -0.51 -3.42"}, "hops": [{"top_eV": 1.74, "top_is": "the highest point of a pull or a band, as no saddle converged", "neighbours_at_the_top_Å": "H 1.59, H 1.61", "next_site_eV": 0.18, "neighbours_there_Å": "H 1.78, C 1.84, H 2.14, Si 2.15", "guest_moves_Å": 2.6, "film's_largest_move_Å": 2.8}, {"top_eV": 0.72, "neighbours_at_the_top_Å": "C 1.83, H 1.96, Si 2.13", "next_site_eV": 0.15, "neighbours_there_Å": "C 1.87, O 2.04, H 2.04, Si 2.12", "guest_moves_Å": 2.1, "film's_largest_move_Å": 1.0}, {"top_eV": 0.74, "top_is": "the highest point of a pull or a band, as no saddle converged", "neighbours_at_the_top_Å": "C 1.90, H 2.09, O 2.13, Si 2.19", "next_site_eV": -0.02, "neighbours_there_Å": "C 1.87, O 2.09, Si 2.14, O 2.20", "guest_moves_Å": 2.1, "film's_largest_move_Å": 2.4, "lesser_sites_passed": 2}, {"top_eV": 1.71, "neighbours_at_the_top_Å": "H 1.76, O 1.91, Si 2.16, O 2.18, O 2.33", "next_site_eV": 0.69, "neighbours_there_Å": "O 1.78, O 1.97, Si 2.12, O 2.23", "guest_moves_Å": 2.3, "film's_largest_move_Å": 2.1, "lesser_sites_passed": 1}, {"top_eV": 1.39, "neighbours_at_the_top_Å": "O 1.87, Si 2.21, O 2.36, O 2.39", "next_site_eV": 0.94, "neighbours_there_Å": "O 1.91, O 1.95", "guest_moves_Å": 1.9, "film's_largest_move_Å": 1.5}, {"top_eV": 1.71, "neighbours_at_the_top_Å": "H 1.74, O 1.85, Si 2.24", "next_site_eV": 0.34, "neighbours_there_Å": "H 1.43, C 1.89, O 2.08, O 2.17", "guest_moves_Å": 3.1, "film's_largest_move_Å": 3.4, "lesser_sites_passed": 1}], "film's_bonds_changed_at_the_end": {"broken": {"C–H": 1}, "made": {"Si–C": 1}}, "lasting_change_in_the_film_eV": 0.0}}, "cell 2": {"search": "8 paths that a learned potential proposed, 387 pulls (28 of them drawing together atoms of the film that had lost a bond) and 30 bands met 301 sites and 72 converged saddles, in 23,635 force calls, of which the last 3,793 gained little or nothing.", "barrier_eV": {"r²SCAN": 1.06, "r²SCAN+rVV10": 1.06, "PBEsol": 1.13, "HSE06": 1.06, "DD-PBE0": 1.28}, "r²SCAN": {"lowest_site": {"film's_bonds_changed": {"broken": {"C–H": 1}}, "neighbours_Å": "H 1.42, C 1.89, O 2.04, O 2.15", "guest's_Bader_charge_e": 0.5, "cell's_moment_μB": 0, "highest_filled_level": {"over_the_film's_valence_edge_eV": 3.66, "share_on_the_guest": 0.9}, "lowest_empty_level": {"over_the_film's_valence_edge_eV": 6.03, "share_on_the_guest": 0.43}, "film's_strain_energy_eV": 4.79, "atoms_within_3.6_Å_of_the_guest_xyz": "H 0.14 -0.93 -1.07; C 1.08 -1.23 0.95; O -0.98 1.48 -1.02; O -0.36 1.59 1.39; H 2.10 -0.86 0.76; H 1.05 -2.24 0.52; Si -0.77 2.61 0.17; Si 0.77 -1.34 2.75; H 2.15 1.40 -2.04; Si 0.30 1.64 2.90; Si -1.58 1.56 -2.56; O 0.38 0.12 3.40"}, "highest_top": {"distance_from_the_lowest_site_Å": 9.8, "film's_bonds_changed_since_then": {"broken": {"C–H": 1}, "made": {"C–H": 1}}, "neighbours_Å": "H 1.41, C 1.85", "guest's_Bader_charge_e": 0.4, "cell's_moment_μB": 0, "highest_filled_level": {"over_the_film's_valence_edge_eV": 3.35, "share_on_the_guest": 0.91}, "lowest_empty_level": {"over_the_film's_valence_edge_eV": 5.15, "share_on_the_guest": 0.49}, "film's_strain_energy_eV": 4.57, "atoms_within_3.6_Å_of_the_guest_xyz": "H 1.38 0.30 -0.14; C 0.45 -1.78 -0.19; H -2.19 -0.72 0.32; H -0.49 -2.33 -0.03; H 0.78 -1.95 -1.22; H -2.36 0.81 -0.59; C -2.87 -0.11 -0.29; O 0.87 2.63 1.26; Si 1.74 -2.29 1.02; O 1.63 -1.49 2.43; O -1.71 2.78 0.94; H -3.12 -0.67 -1.18"}, "hops": [{"top_eV": 0.97, "top_is": "the highest point of a pull or a band, as no saddle converged", "neighbours_at_the_top_Å": "H 1.42, H 1.86, C 1.89, O 2.39", "next_site_eV": 0.31, "neighbours_there_Å": "H 1.43, H 1.67, C 1.89, O 2.11", "guest_moves_Å": 3.2, "film's_largest_move_Å": 2.5, "lesser_sites_passed": 2}, {"top_eV": 0.83, "neighbours_at_the_top_Å": "H 1.42, C 1.88, H 1.90, H 2.02, O 2.46", "next_site_eV": 0.18, "neighbours_there_Å": "H 1.42, C 1.90, O 2.05, O 2.12", "guest_moves_Å": 2.2, "film's_largest_move_Å": 1.9, "lesser_sites_passed": 2}, {"top_eV": 0.53, "top_is": "the highest point of a pull or a band, as no saddle converged", "neighbours_at_the_top_Å": "H 1.45, H 1.57, O 2.12", "next_site_eV": 0.15, "neighbours_there_Å": "H 1.42, H 1.67, C 1.91, O 2.08", "guest_moves_Å": 1.1, "film's_largest_move_Å": 3.4, "lesser_sites_passed": 2}, {"top_eV": 0.8, "neighbours_at_the_top_Å": "H 1.41, C 1.84, O 2.14", "next_site_eV": 0.27, "neighbours_there_Å": "H 1.43, H 1.68, C 1.89, O 2.08", "guest_moves_Å": 2.2, "film's_largest_move_Å": 2.2, "lesser_sites_passed": 1}, {"top_eV": 0.72, "neighbours_at_the_top_Å": "H 1.49, H 1.55, O 2.22", "next_site_eV": 0.17, "neighbours_there_Å": "H 1.43, H 1.81, H 1.84, C 1.90, O 2.10", "guest_moves_Å": 0.5, "film's_largest_move_Å": 1.6, "lesser_sites_passed": 4}, {"top_eV": 1.06, "neighbours_at_the_top_Å": "H 1.41, C 1.85", "next_site_eV": 0.34, "neighbours_there_Å": "H 1.41, C 1.88, O 2.04", "guest_moves_Å": 5.6, "film's_largest_move_Å": 2.5, "lesser_sites_passed": 5}], "film's_bonds_changed_at_the_end": {"broken": {"C–H": 1}, "made": {"C–H": 1}}, "lasting_change_in_the_film_eV": 0.09}}, "cell 3": {"search": "133 pulls and 10 bands met 150 sites and 14 converged saddles, in 8,830 force calls, of which the last 4,587 gained little or nothing.", "barrier_eV": {"r²SCAN": 1.79, "r²SCAN+rVV10": 1.77, "PBEsol": 1.65, "HSE06": 1.86, "DD-PBE0": 1.79}, "r²SCAN": {"lowest_site": {"film's_bonds_changed": {"broken": {"Si–C": 1}}, "neighbours_Å": "C 1.83, O 1.95, Si 2.12", "guest's_Bader_charge_e": -0.13, "cell's_moment_μB": 0, "highest_filled_level": {"over_the_film's_valence_edge_eV": 3.24, "share_on_the_guest": 0.9}, "lowest_empty_level": {"over_the_film's_valence_edge_eV": 5.98, "share_on_the_guest": 0.41}, "film's_strain_energy_eV": 3.45, "atoms_within_3.6_Å_of_the_guest_xyz": "C -1.35 1.24 -0.11; O 1.59 -0.95 0.62; Si -0.82 -0.68 -1.82; H -1.46 1.41 0.97; H -0.98 2.16 -0.59; H -2.34 1.04 -0.51; H 1.85 2.08 -0.27; Si 2.81 -0.19 -0.24; H -1.04 -2.71 0.84; O 0.32 -1.65 -2.53; Si 1.39 -2.53 1.18; O -2.11 -1.68 -1.62; C 2.77 1.62 0.10; O 2.65 -0.55 -1.80; H -0.64 -2.07 2.44; O -1.28 0.39 -2.98; C -0.35 -2.80 1.68; H 2.84 1.80 1.17"}, "highest_top": {"distance_from_the_lowest_site_Å": 1.2, "film's_bonds_changed_since_then": {"broken": {"C–H": 1}, "made": {"Si–C": 1}}, "neighbours_Å": "H 1.41, H 1.51, O 2.29, C 2.48", "guest's_Bader_charge_e": 0.42, "cell's_moment_μB": 0, "highest_filled_level": {"over_the_film's_valence_edge_eV": 2.77, "share_on_the_guest": 0.88}, "lowest_empty_level": {"over_the_film's_valence_edge_eV": 5.25, "share_on_the_guest": 0.37}, "film's_strain_energy_eV": 4.76, "atoms_within_3.6_Å_of_the_guest_xyz": "H 0.27 1.37 -0.22; H -1.38 0.53 -0.29; C -1.68 -0.63 -0.24; H -1.49 -1.18 0.70; O 1.12 -1.89 0.63; C 2.40 0.60 0.22; Si 2.41 -1.15 -0.13; H -2.74 -0.37 -0.22; Si -1.55 -1.59 -1.85; H 2.49 0.97 1.24; H 2.64 1.35 -0.51; H -0.07 1.94 -2.45; O 2.25 -1.45 -1.73; O -0.18 -2.42 -2.09"}, "hops": [{"top_eV": 1.79, "top_is": "the highest point of a pull or a band, as no saddle converged", "neighbours_at_the_top_Å": "H 1.41, H 1.51, O 2.29, C 2.48", "next_site_eV": 0.42, "neighbours_there_Å": "H 1.42, H 1.71, C 1.90, H 2.13, O 2.17", "guest_moves_Å": 1.5, "film's_largest_move_Å": 2.2}, {"top_eV": 1.2, "top_is": "the highest point of a pull or a band, as no saddle converged", "neighbours_at_the_top_Å": "H 1.40, H 1.87, C 1.93, H 2.02", "next_site_eV": 0.47, "neighbours_there_Å": "H 1.59, H 1.65, H 1.78, Si 2.39", "guest_moves_Å": 0.2, "film's_largest_move_Å": 1.3, "lesser_sites_passed": 1}, {"top_eV": 1.67, "neighbours_at_the_top_Å": "H 1.56, H 1.70", "next_site_eV": 0.58, "neighbours_there_Å": "H 1.65, H 1.66, H 1.69, H 1.73", "guest_moves_Å": 2.6, "film's_largest_move_Å": 0.9}, {"top_eV": 1.21, "neighbours_at_the_top_Å": "H 1.60, H 1.70, O 2.31, O 2.36", "next_site_eV": 0.74, "neighbours_there_Å": "H 1.67, H 1.68, O 1.93", "guest_moves_Å": 2.4, "film's_largest_move_Å": 1.9, "lesser_sites_passed": 2}, {"top_eV": 1.39, "top_is": "the highest point of a pull or a band, as no saddle converged", "neighbours_at_the_top_Å": "H 1.59, H 1.66", "next_site_eV": 0.41, "neighbours_there_Å": "H 1.42, H 1.72, C 1.91, O 2.16", "guest_moves_Å": 5.5, "film's_largest_move_Å": 1.2, "lesser_sites_passed": 3}, {"top_eV": 0.84, "neighbours_at_the_top_Å": "H 1.45, H 1.54, O 2.24", "next_site_eV": 0.22, "neighbours_there_Å": "H 1.43, C 1.89, O 2.08, O 2.13", "guest_moves_Å": 2.4, "film's_largest_move_Å": 2.9, "lesser_sites_passed": 1}], "film's_bonds_changed_at_the_end": {"broken": {"C–H": 1}, "made": {"Si–C": 1}}, "lasting_change_in_the_film_eV": 0.0}}}, "doubts": ["Some of these results are doubtful; see the notes after them."], "notes_on_the_results": {"doubts": ["The highest top in cell 1 is the highest point of a pull or a band, as no saddle converged, so it's rough, and more often too high than too low.", "At the highest top in cell 3, the state in DD-PBE0 has opposite spins on different atoms, but the structure was found without spin.", "The highest top in cell 3 is the highest point of a pull or a band, as no saddle converged, so it's rough, and more often too high than too low."]}, "run_times": ["further relaxations at one charge, in r²SCAN at the searches' cutoff, in our DFT code, 3 runs (145 atoms): 133 to 146 s each on one H100.", "a stretch of the search for hops, in r²SCAN at the searches' cutoff, in our DFT code, 5 runs (145 atoms): 601 to 1,939 s each on one H100.", "single points in r²SCAN, with the search for lower states, in our DFT code, 10 runs (144 to 145 atoms): 136 to 1,596 s each on 8 vCPUs (AMD EPYC, AMD EPYC 9755, Intel Xeon, Intel Xeon 6975P-C, Intel Xeon Platinum 8488C).", "single points in r²SCAN, then r²SCAN+rVV10, then PBEsol, with the search for lower states, in our DFT code, 9 runs (145 atoms): 253 to 581 s each on 8 vCPUs (AMD EPYC, AMD EPYC 9755, Intel Xeon).", "single points in HSE06, then DD-PBE0, with the search for lower states, in our DFT code, 6 runs (145 atoms): 2,106 to 10,301 s each on 16 vCPUs (AMD EPYC 9755, Intel Xeon).", "relaxations of the film with the guest taken out, in r²SCAN at the searches' cutoff, in our DFT code, 3 runs (144 atoms): 329 to 372 s each on 4 vCPUs (AMD EPYC, AMD EPYC 9755).", "searches for saddles and their ends with a learned potential, and not DFT, 2 runs (145 atoms): 908 to 995 s each on one shared H100.", "saddles from proposed paths, in r²SCAN at the searches' cutoff, in our DFT code (145 atoms): 318 s on one H100.", "bands that could complete a lower chain, in r²SCAN at the searches' cutoff, in our DFT code, 2 runs (145 atoms): 38 to 94 s each on one H100.", "single points in HSE06, then DD-PBE0, with the search for lower states, in our DFT code, 3 runs (145 atoms): 75 to 109 s each on one H100."]}